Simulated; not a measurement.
{"formula": "RbMgCl3·6H2O", "space_group": "C2/c", "property": "electric field gradients and quadrupole couplings", "method": {"name": "r²SCAN", "program": "dft", "known_error": "In our tests on 74 crystals, 83 quadrupole couplings of various elements lay typically 10% from the measured ones, and within 25% four times in five, though small ones can be far off."}, "notes": ["The gradients are for atoms at rest. Vzz is the tensor's principal value of largest size. A coupling is the size of eQVzz/h, for the isotope's tabulated quadrupole moment Q (Stone, IAEA, INDC(NDS)-0833, 2021). A site's number counts its element's sites in the structure's order.", "Our tests had no ²H. Where water or a CH₃, NH₃ or NH₄ group turns, a measured coupling is an average, and can be far smaller.", "The remaining notes are on the crystal's structure and ground state.", "The gap in r²SCAN is typically 20 to 30% too narrow, by our tests."], "values": {"sites": {"Rb": {"Vzz_1e21_V_per_m2": 0.67, "asymmetry": 0.64, "isotope": "87Rb", "quadrupole_coupling_size_MHz": 2.17, "highest_NQR_line_MHz": 1.15}, "Mg": {"Vzz_1e21_V_per_m2": 0.24, "asymmetry": 0.52, "isotope": "25Mg", "quadrupole_coupling_size_MHz": 1.15, "highest_NQR_line_MHz": 0.328}, "O1": {"Vzz_1e21_V_per_m2": -15.1, "asymmetry": 0.71, "isotope": "17O", "quadrupole_coupling_size_MHz": 9.36, "highest_NQR_line_MHz": 2.6}, "O2": {"Vzz_1e21_V_per_m2": -15.1, "asymmetry": 0.71, "isotope": "17O", "quadrupole_coupling_size_MHz": 9.33, "highest_NQR_line_MHz": 2.59}, "O3": {"Vzz_1e21_V_per_m2": -15.2, "asymmetry": 0.71, "isotope": "17O", "quadrupole_coupling_size_MHz": 9.4, "highest_NQR_line_MHz": 2.61}, "H1": {"Vzz_1e21_V_per_m2": 3.73, "asymmetry": 0.14, "isotope": "2H", "quadrupole_coupling_size_MHz": 0.258, "highest_NQR_line_MHz": 0.202}, "H2": {"Vzz_1e21_V_per_m2": 3.8, "asymmetry": 0.14, "isotope": "2H", "quadrupole_coupling_size_MHz": 0.262, "highest_NQR_line_MHz": 0.206}, "H3": {"Vzz_1e21_V_per_m2": 3.73, "asymmetry": 0.14, "isotope": "2H", "quadrupole_coupling_size_MHz": 0.258, "highest_NQR_line_MHz": 0.202}, "H4": {"Vzz_1e21_V_per_m2": 3.78, "asymmetry": 0.14, "isotope": "2H", "quadrupole_coupling_size_MHz": 0.261, "highest_NQR_line_MHz": 0.205}, "H5": {"Vzz_1e21_V_per_m2": 3.75, "asymmetry": 0.14, "isotope": "2H", "quadrupole_coupling_size_MHz": 0.259, "highest_NQR_line_MHz": 0.203}, "H6": {"Vzz_1e21_V_per_m2": 3.8, "asymmetry": 0.14, "isotope": "2H", "quadrupole_coupling_size_MHz": 0.263, "highest_NQR_line_MHz": 0.206}, "Cl1": {"Vzz_1e21_V_per_m2": -2.58, "asymmetry": 0.7, "Vzz_axis": "at 89° to the line to its nearest atom, an H", "isotope": "35Cl", "quadrupole_coupling_size_MHz": 5.09, "highest_NQR_line_MHz": 2.75}, "Cl2": {"Vzz_1e21_V_per_m2": -2.58, "asymmetry": 0.12, "Vzz_axis": "at 88° to the line to its nearest atom, an H", "isotope": "35Cl", "quadrupole_coupling_size_MHz": 5.09, "highest_NQR_line_MHz": 2.55}}}, "structure": {"cell": {"a": 9.312, "b": 9.546, "c": 13.312, "beta": 90.13}, "sites": [["Rb", "4e", 0, 0.4989, 0.25], ["Mg", "4a", 0, 0, 0], ["O", "8f", 0.0888, 0.0112, 0.6413], ["O", "8f", 0.0938, 0.1879, 0.464], ["O", "8f", 0.1809, 0.1026, 0.9494], ["H", "8f", 0.0614, 0.2819, 0.4811], ["H", "8f", 0.1225, 0.0703, 0.1784], ["H", "8f", 0.135, 0.0923, 0.6717], ["H", "8f", 0.1529, 0.1983, 0.4043], ["H", "8f", 0.1951, 0.1528, 0.8865], ["H", "8f", 0.2237, 0.4212, 0.0259], ["Cl", "4b", 0, 0.5, 0], ["Cl", "8f", 0.2457, 0.2406, 0.254]], "relaxed_in": "r²SCAN", "starting_structure": "a calculated one from the Alexandria database"}, "ground_state": {"method": "r²SCAN", "program": "dft", "energy_above_hull_meV_per_atom": 0, "magnetic_order": "none"}, "notes_on_the_results": {"notes": ["By Löwdin's projections, Cl1's p orbital along the axis of Vzz holds 1.95 electrons, and the two across it 1.87 each on average; Cl2's p orbital along the axis of Vzz holds 1.95 electrons, and the two across it 1.87 each on average. These counts move charge from anions to cations, so they compare only between sites with like neighbours, and to about 0.03 electron. In our tests an imbalance of under 0.2 electron followed the gradient poorly.", "The remaining notes are on the crystal's structure and ground state.", "The crystal's relaxation began in space group P1 with 46 atoms in the primitive cell, and ended within 0.03 Å of the higher symmetry of space group C2/c."]}, "run_times": {"this_property": ["r²SCAN single point with electric field gradients (46 atoms, 64 k-points): 20 s on 16 vCPUs (Intel Xeon).", "r²SCAN single point (46 atoms, 64 k-points): 74 s on 16 vCPUs (Intel Xeon).", "Together these used 25 vCPU-minutes."]}}